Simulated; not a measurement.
{"formula": "Y3ZrO6", "space_group": "R-3", "property": "orbital make-up of the electronic states", "method": {"name": "r²SCAN, with Löwdin's projections of the states", "program": "our DFT code", "known_error": "In our tests on 61 crystals, our DFT code and VASP agreed within 0.05 eV on a centre and 1 point on a share nine times in ten, but another choice of orbitals often changes a share by 10 to 60% of itself, and typically moves a centre by 0.1 eV, or by 0.3 for an early metal's d and 0.7 for a metal's p."}, "notes": ["Our DFT code projects the states on free atoms' orbitals, made orthogonal by Löwdin's method, and our own script averages over energy, so counts and shares are approximate.", "A shell's centre is the mean energy of the middle 80% of its filled states, over all its element's atoms, and its marks are the means around their 10% and 90% points. Its count includes its share of the bonds, so a formally empty shell has one too.", "What a shell has below the lowest energy that is counted, as in the 2s bands of N, O and F, is left out, so its count can be short.", "Energies are from the valence-band top, and states are counted down to −12 eV. A shell may have gaps between its marks, so its centre is a mean and needn't be a level. Weight in a distant band can pull a mark far out, and the centre too.", "The shares of the highest filled and the lowest empty state are means over any states that are degenerate with them. Those within 0.3 eV can differ, since a flatter band nearby can outweigh that state.", "The rest of the states lies in shells that aren't named, such as most elements' outer s, or in no orbital, as between the atoms. Most metals' empty p shells aren't projected on, so their neighbours' counts and shares take in part of that weight.", "The d shell of Y is wide enough to take in part of the neighbours' states, so its weight in the filled states can be too high."], "caution": "The crystal's structure or ground state is in some doubt; see the notes after the results.", "structure": {"cell": {"a": 9.476, "c": 11.17}, "sites": [["Y", "18f", 0.0368, 0.256, 0.2166], ["Zr", "3a", 0, 0, 0], ["Zr", "3b", 0, 0, 0.5], ["O", "18f", 0.0289, 0.2278, 0.4151], ["O", "18f", 0.032, 0.1871, 0.8849]], "relaxed_in": "r²SCAN", "starting_structure": "a calculated one from the Alexandria database"}, "values": {"filled_shells": {"Y 4d": {"electrons_per_atom": 1.2, "centre_eV": -6.48, "lower_mark_eV": -7.6, "upper_mark_eV": -3.9}, "Zr 4d": {"electrons_per_atom": 2.0, "centre_eV": -5.91, "lower_mark_eV": -7.8, "upper_mark_eV": -0.3}, "O 2p": {"electrons_per_atom": 4.9, "centre_eV": -6.1, "lower_mark_eV": -7.5, "upper_mark_eV": -4.9}}, "shares_within_0.3_eV_of_the_valence_band_top_percent": {"Zr 4d": 46, "Y 4d": 22, "O 2p": 14, "the rest": 17}, "shares_within_0.3_eV_of_the_conduction_band_bottom_percent": {"Y 4d": 62, "O 2p": 7, "Zr 4d": 3, "the rest": 27}, "shares_of_the_highest_filled_state_percent": {"Zr 4d": 49, "Y 4d": 18, "O 2p": 16, "the rest": 17}, "shares_of_the_lowest_empty_state_percent": {"Y 4d": 76, "O 2p": 6, "the rest": 18}}, "ground_state": {"method": "r²SCAN", "program": "our DFT code", "energy_above_hull_meV_per_atom": 88, "magnetic_order": "none"}, "notes_on_the_results": {"notes": ["The remaining notes are on the crystal's structure and ground state.", "In r²SCAN, a gap as narrow as this crystal's is often half the real one, or less."]}, "run_times": {"this_property": ["Our DFT code, r²SCAN single point with density of states (20 atoms, 5×5×5 k-mesh, 9×9×9 k-mesh for the density of states): 17 s on 16 vCPUs (AMD EPYC)."]}}